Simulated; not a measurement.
{"formula": "BaNi5P2", "space_group": "Immm", "property": "electric field gradients and quadrupole couplings", "method": {"name": "r²SCAN", "program": "our DFT code", "known_error": "In our tests on 74 crystals, 83 quadrupole couplings of various elements lay typically 10% from the measured ones, and within 25% four times in five, though small ones can be far off."}, "notes": ["The gradients are for atoms at rest. Vzz is the tensor's principal value of largest size. A coupling is the size of eQVzz/h, for the isotope's tabulated quadrupole moment Q (Stone, IAEA, INDC(NDS)-0833, 2021). A site's number counts its element's sites in the structure's order."], "caution": "Some of these results are doubtful; see the notes after them.", "structure": {"cell": {"a": 3.728, "b": 6.467, "c": 9.697}, "sites": [["Ba", "2a", 0, 0, 0], ["Ni", "2d", 0.5, 0, 0.5], ["Ni", "8l", 0, 0.1851, 0.3242], ["P", "4j", 0.5, 0, 0.2743]], "relaxed_in": "r²SCAN", "starting_structure": "a calculated one from the Alexandria database"}, "values": {"sites": {"Ba": {"Vzz_1e21_V_per_m2": -12.3, "asymmetry": 0.45, "Vzz_axis": "along c", "isotope": "137Ba", "quadrupole_coupling_size_MHz": 70.4, "highest_NQR_line_MHz": 36.4}, "Ni1": {"Vzz_1e21_V_per_m2": -1.93, "asymmetry": 0.22, "isotope": "61Ni", "quadrupole_coupling_size_MHz": 7.58, "highest_NQR_line_MHz": 3.82}, "Ni2": {"Vzz_1e21_V_per_m2": -0.9, "asymmetry": 0.78, "isotope": "61Ni", "quadrupole_coupling_size_MHz": 3.54, "highest_NQR_line_MHz": 1.94}, "P": {"Vzz_1e21_V_per_m2": -1.95, "asymmetry": 0.49}}}, "ground_state": {"method": "r²SCAN", "program": "our DFT code", "energy_above_hull_meV_per_atom": 116, "magnetic_order": "none"}, "notes_on_the_results": {"notes": ["The gradient at Ni1 and Ni2 is less sure than the known error says. In our repeats of gradients over 0.3 × 10²¹ V/m² that passed our other checks, our DFT code's and VASP's sizes differed by over a quarter at 17 of 48 sites of Ni and 12 of 44 of Ir, against 4% of all others.", "At Ni1, Ni2 and P, a coarser mesh of k-points may change the gradient by up to a quarter, or by 0.04 × 10²¹ V/m² where it is small."]}, "run_times": {"this_property": ["Our DFT code, r²SCAN single point with electric field gradients, 2 runs (8 atoms): 21 s (1,728 k-points) and 46 s (3,600 k-points) on 16 vCPUs (Intel Xeon)."]}}